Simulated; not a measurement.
{"formula": "Ca2B2O5", "space_group": "P-1", "property": "band gap", "method": {"name": "HSE06, without phonons or spin–orbit coupling, but for the values that name the coupling", "program": "dft"}, "notes": ["HSE06's band edges were sought on its k-mesh, at points where the ground state's bands lie at or near their edges, and where its own levels pointed to a narrower gap. So a place that symmetry doesn't fix is usually taken from those bands, and is only rough.", "Coordinates of k are in the reciprocal axes of the conventional cell."], "structure": {"cell": {"a": 3.582, "b": 5.232, "c": 6.304, "alpha": 67.78, "beta": 85.99, "gamma": 88.77}, "sites": [["Ca", "2i", 0.2428, 0.747, 0.7437], ["B", "2i", 0.1899, 0.8126, 0.1875], ["O", "1a", 0, 0, 0], ["O", "2i", 0.26, 0.5614, 0.1798], ["O", "2i", 0.2763, 0.9126, 0.3468]], "relaxed_in": "r²SCAN", "starting_structure": "a calculated one from the Alexandria database"}, "values": {"band_gap_eV": 6.53, "gap_type": "indirect", "valence_top_at": "near k = (0.03, −0.24, 0.33)", "conduction_bottom_at": "Γ", "least_direct_gap_eV": 6.8, "least_direct_gap_at": "Γ", "band_gap_with_spin_orbit_eV": 6.52}, "ground_state": {"method": "r²SCAN", "program": "dft", "energy_above_hull_meV_per_atom": 30, "band_gap_eV": 5.37, "magnetic_order": "none"}, "notes_on_the_results": {"notes": ["The gap with spin–orbit coupling is HSE06's, less the 0.01 eV that the coupling takes from the gap in r²SCAN on this structure.", "The remaining notes are on the crystal's structure and ground state.", "The crystal lies 30 meV per atom above another structure of this formula, a measured one (COD 9017592) in space group P2_1/c."], "on_the_method": {"known_error": "In our tests on 19 crystals other than halides to which it gave over 6 eV, HSE06 missed the measured gap, mostly an edge of absorption, by 0.65 eV on average, and was usually too narrow."}}, "run_times": {"this_property": ["HSE06 single point with band energies (9 atoms, 54 k-points, bands at 8 k-points): 8 s on 16 vCPUs (AMD EPYC).", "r²SCAN+SOC single point with band energies (9 atoms, 96 k-points, with a search for the band edges over many further k-points): 8 s on 16 vCPUs (AMD EPYC).", "Together these used 4.3 vCPU-minutes.", "Of these, the runs added for a study of the band edges with spin–orbit coupling (methods run: r²SCAN+SOC) used 2.1 vCPU-minutes.", "A calculation may also rest on runs that weren't added for it."]}}